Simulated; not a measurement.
{"formula": "Ce3Y5N8", "space_group": "R-3m", "property": "magnetic ground state among collinear orders", "method": {"name": "r²SCAN", "program": "dft", "known_error": "On compounds of Ce, Yb and the actinides in our tests, it told rightly whether a magnet has a net moment or is an antiferromagnet in 29 of 41, and gave moments to 30 of 43 that have no magnetic order. Its competing phases and elements may have used any of our builds. Put on one zero, their energies agreed within 0.13 meV per atom in nine of ten, but about one magnetic run in fifty ended in another state."}, "notes": ["The moments are spins alone, and a site's is that within a sphere whose radius is about 0.4 of its atom's shortest bond.", "The polarisation is averaged over about 0.1 eV.", "r²SCAN leaves the 4f electron of trivalent Ce at the Fermi level, which can make an insulator a metal. A partly filled 4f shell has several states in r²SCAN, and a calculation can end in one that is up to 0.1 eV per atom above the lowest.", "r²SCAN can give a metal moments that are too large, or that the real one lacks, and can choose the wrong order.", "The moment on Ce is the spin alone, without the orbital moment, which opposes the spin and is usually larger."], "caution": "Some of these results are doubtful; see the notes after them.", "values": {"magnetic_order": "ferromagnetic", "kind_of_order_is_decided_in_this_method": false, "net_moment_μB_per_formula_unit": 1.82, "magnetisation_T": 0.087, "site_moments_μB": {"Ce": 0.52}, "spin_polarisation_at_fermi_level_percent": 60, "list_of_orders": [{"order": "spins opposed in none of the Ce–Ce pairs at 3.51 Å and half at 6.08 Å", "energy_meV_per_magnetic_atom": -4.2}, {"order": "parallel spins", "energy_meV_per_magnetic_atom": 0}, {"order": "spins opposed in 1/3 of the Ce–Ce pairs at 3.51 Å and half at 6.08 Å", "energy_meV_per_magnetic_atom": 5.1}, {"order": "spins opposed in 2/3 of the Ce–Ce pairs at 3.51 Å and half at 6.08 Å", "energy_meV_per_magnetic_atom": 15.0}]}, "structure": {"cell": {"a": 7.015, "c": 17.22}, "sites": [["Ce", "9d", 0.5, 0, 0.5], ["Y", "3a", 0, 0, 0], ["Y", "3b", 0, 0, 0.5], ["Y", "9e", 0.5, 0, 0], ["N", "6c", 0, 0, 0.2521], ["N", "18h", 0.1673, 0.8327, 0.0827]], "relaxed_in": "r²SCAN", "starting_structure": "a calculated one from the Alexandria database"}, "ground_state": {"method": "r²SCAN", "program": "dft", "energy_above_hull_meV_per_atom": 15}, "notes_on_the_results": {"notes": ["By their coarse meshes of k-points, the list's energies can be several meV off.", "The magnetic order is undecided, since the lowest states are too close to rank with confidence. One of them has opposed spins and no net moment, and the values are for another.", "No state is clearly lower than this one, of those found from eight collinear starts. The list's distances and energies, per Ce, are from rougher runs with fewer k-points, on the structure relaxed from parallel spins. With the full k-points, and relaxed only where that promised a gain, the best other state lies 0.2 meV per Ce lower. That is so slight that parallel spins are shown by convention. The list leaves out further states, from +15.7 up."]}}